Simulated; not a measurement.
{"property": "how strain changes a hop's barrier", "host": "bcc Ta", "formula": "Ta", "defect": "Mo on a site of Ta paired with a vacancy of Ta", "symbol": "Mo_Ta–v_Ta", "method": "Plane-wave PAW DFT, in a supercell of 128 sites with 4×4×4 k-points, Methfessel–Paxton smearing of 0.2 eV and the defect's own symmetry, at 0 K and without vibrations, dispersion or spin–orbit coupling. The starts are the lowest form and the highest saddle of the lowest path for long-range travel that a search with elastic bands had found in r²SCAN, without strain and with an older build. That path keeps the vacancy within 4.7 Å of the guest. PBEsol relaxed the atoms to 0.005 eV/Å without strain, and to 0.01 at each strain of the series. The saddle, to twice those forces, came from a minimum-mode search on 2×2×2 k-points that tested its curvature and order once but not its ends, and was mostly followed by relaxations across that mode and our own Newton steps along it. r²SCAN and RPBE each moved the atoms again, without strain. Each method has its own lattice and elastic constants, and its cutoff's middle is 390 eV in PBEsol, 450 eV in r²SCAN and 390 eV in RPBE. Each relaxed cell was searched for lower electronic states of that symmetry. A strained one starts from the unstrained structure and magnetic order, so another form may come lower under strain. Dipoles come from the stress less the perfect supercell's, averaged over the defect's own symmetry.", "known_error": "This kind missed its check against measurements. The main methods missed five measured migration volumes, all small and four of them in metals, by 93% of their mean size on average, and one in its sign. PBEsol came within 15% on average of ten activation volumes of diffusion in Cu, Ag, Au and Al, but those are mostly the vacancy's formation. Five interstitials' anisotropies at rest in bcc metals came within 4% on average, though four were measured only as one range. No compound or saddle's anisotropy was checked. The k-mesh suits the barrier and the migration volume, in which its error mostly cancels, but is coarse for each state's own relaxation volume and dipole. ", "definitions": "Strain and stress are positive in tension. The conventional cell's a lies along x and its b in the plane of x and y, and tensors are listed as xx, yy, zz, yz, xz and xy. The elastic dipole is minus the formation energy's slope in the strain, with the atoms' chemical potentials fixed. The relaxation volume is that energy's slope in the pressure, where 1 Å³ is 6.24 meV/GPa. It's the crystal's change of volume at a fixed number of sites. An atom's listed neighbours are only its nearest, and may leave out bonds that are over about a tenth longer. So these volumes and the series leave out the new site that a vacancy's atom may take elsewhere, which its formation volume and enthalpy would include. The barrier is the saddle's energy over the lowest form's, which needn't lie beside it, and leaves out the defect's formation. The migration dipole is the saddle's less the mean over the lowest form's orientations, and a positive migration volume means that pressure raises the barrier. Under biaxial strain the crystal is a film on the named plane with a free face, and under uniaxial stress a bar along the named direction with free sides, both by linear elasticity. Slopes are for the printed orientation under each equivalent plane or direction. The series takes at each sign the one that lowers the energy most, as if the defect could turn, and does so for the form and the saddle separately, so it gives the easiest copy of this hop, which needn't be enough for long-range travel. The barrier's slopes hold only while a strain splits the lowest form's orientations by less than kT.", "notes": [], "host_crystal": {"space_group": "Im-3m", "a_b_c_Å": {"PBEsol": [3.281, 3.281, 3.281], "r²SCAN": [3.304, 3.304, 3.304], "RPBE": [3.339, 3.339, 3.339]}, "volume_per_atom_Å3": {"PBEsol": 17.65, "r²SCAN": 18.04, "RPBE": 18.61}, "bulk_modulus_GPa": {"PBEsol": 206, "r²SCAN": 201, "RPBE": 186}, "elastic_constants_in_PBEsol_GPa": {"C11": 286, "C12": 166, "C44": 77}}, "lowest_form": {"structure_in_PBEsol": {"point_group_within_0.04_Å": "4mm", "in_words": "One Mo has 8 Ta at 2.76 to 2.78 Å, and lies on a site of Ta, which in the perfect crystal has 8 neighbours at a mean 2.84 Å. A site of Ta, which in the perfect crystal has 8 neighbours at a mean 2.84 Å, is empty, with 8 Ta at 2.68 to 2.70 Å from its middle.", "nearest_atoms_Å": ["Mo -1.66 0.00 0.00", "Ta 3.19 1.55 -1.55", "Ta 3.19 1.55 1.55", "Ta 3.19 -1.55 -1.55", "Ta 3.19 -1.55 1.55", "Ta 0.06 1.54 -1.54", "Ta 0.06 1.54 1.54", "Ta 0.06 -1.54 -1.54", "Ta 0.06 -1.54 1.54", "Ta -3.21 -1.61 -1.61", "Ta -3.21 -1.61 1.61", "Ta -3.21 1.61 -1.61", "Ta -3.21 1.61 1.61"]}, "Bader_charges_and_volumes_in_PBEsol": "Mo -0.67 e and 18.5 Å³", "elastic_dipole_eV": {"PBEsol": [-14.0, -13.1, -13.1, 0.0, 0.0, 0.0], "r²SCAN": [-14.5, -13.1, -13.1, 0.0, 0.0, 0.0], "RPBE": [-13.6, -12.5, -12.5, 0.0, 0.0, 0.0]}, "relaxation_volume_Å3": {"PBEsol": -10.4, "r²SCAN": -10.8, "RPBE": -11.1}}, "saddle": {"structure_in_PBEsol": {"point_group_within_0.04_Å": "-3m", "in_words": "One Mo lies between the sites, with 6 Ta at 2.73 Å. A site of Ta, which in the perfect crystal has 8 neighbours at a mean 2.84 Å, is empty, with 7 Ta at 2.69 to 2.83 Å from its middle. A second has the same distances.", "nearest_atoms_Å": ["Mo 0.00 0.00 0.00", "Ta -2.37 -2.37 -0.74", "Ta 2.37 -0.74 -2.37", "Ta 2.37 2.37 0.74", "Ta 0.74 -2.37 2.37", "Ta -0.74 2.37 -2.37", "Ta -2.37 0.74 2.37", "Ta -2.38 -2.38 2.38", "Ta 2.38 2.38 -2.38", "Ta 2.50 -0.79 0.79", "Ta -2.50 0.79 -0.79", "Ta -0.79 2.50 0.79", "Ta 0.79 0.79 2.50", "Ta 0.79 -2.50 -0.79", "Ta -0.79 -0.79 -2.50"]}, "Bader_charges_and_volumes_in_PBEsol": "Mo -0.42 e and 20.5 Å³", "elastic_dipole_eV": {"PBEsol": [-12.3, -12.3, -12.3, 0.8, 0.8, -0.8], "r²SCAN": [-12.4, -12.4, -12.4, 0.3, 0.3, -0.3], "RPBE": [-11.5, -11.5, -11.5, 0.4, 0.4, -0.4]}, "relaxation_volume_Å3": {"PBEsol": -9.5, "r²SCAN": -9.9, "RPBE": -9.9}}, "hop": {"largest_moves_between_its_ends": "Mo by (1.6, 1.6, -1.6) Å", "barrier_eV": {"PBEsol": 1.29, "r²SCAN": 1.38, "RPBE": 1.23}, "migration_dipole_eV": {"PBEsol": [1.2, 1.2, 1.2, 0.8, 0.8, -0.8], "r²SCAN": [1.1, 1.1, 1.1, 0.3, 0.3, -0.3], "RPBE": [1.4, 1.4, 1.4, 0.4, 0.4, -0.4]}, "migration_volume_Å3": {"PBEsol": 0.9, "r²SCAN": 0.9, "RPBE": 1.2}, "slopes_of_the_barrier": {"meV_per_%_of_biaxial_strain": {"(1 1 0), (1 0 -1), (0 1 -1)": {"PBEsol": -28, "r²SCAN": -18, "RPBE": -22}, "(1 -1 0), (1 0 1), (0 1 1)": {"PBEsol": 6, "r²SCAN": -4, "RPBE": -5}}, "meV_per_%_of_strain_under_uniaxial_stress": {"[1 0 0], [0 1 0], [0 0 1]": {"PBEsol": -3, "r²SCAN": -3, "RPBE": -3}}}, "classical_rates_with_an_assumed_prefactor_of_1e13_per_s": {"at_400_°C": {"log10_of_hops_per_s": {"PBEsol": 3.3, "r²SCAN": 2.7, "RPBE": 3.8}, "factor_at_1_GPa_of_pressure": {"PBEsol": 0.91, "r²SCAN": 0.91, "RPBE": 0.88}, "range_of_the_methods_in_decades": 1.1}}}, "agreement_of_the_methods": "Each of the defect's volumes and slopes has 3 methods. Of the 4 that aren't close to zero, they agree on every sign, and their range is a median 15% of the largest size.", "series_in_PBEsol": {"hydrostatic_pressure": {"volume_change_%": [-1.5, 0.0, 1.5], "pressure_GPa": [3.18, 0.0, -3.0], "lowest_form": {"mean_distance_from_Mo_to_its_8_nearest_Ta_Å": [2.754, 2.767, 2.78], "mean_distance_from_an_empty_site_of_Ta_to_its_neighbours_Å": [2.67, 2.688, 2.707]}, "saddle": {"mean_distance_from_Mo_to_its_6_nearest_Ta_Å": [2.723, 2.735, 2.748], "mean_distance_from_an_empty_site_of_Ta_to_its_neighbours_less_any_that_has_left_its_site_Å": [2.734, 2.75, 2.766]}, "barrier_eV": [1.31, 1.293, 1.275]}, "biaxial_strain_on_(1 1 0)_unless_another_is_named": {"strain_%": [-2.0, -1.0, 0.0, 1.0, 2.0], "stress_GPa": [-6.45, -3.11, 0.0, 2.81, 5.25], "volume_change_per_unit_strain": 0.96, "lowest_form": {"plane": ["(0 1 -1)", "(0 1 -1)", null, "(1 1 0)", "(1 1 0)"], "mean_distance_from_Mo_to_its_8_nearest_Ta_Å": [2.75, 2.758, 2.767, 2.775, 2.783], "mean_distance_from_an_empty_site_of_Ta_to_its_neighbours_Å": [2.66, 2.674, 2.688, 2.699, 2.708]}, "saddle": {"plane": ["(1 -1 0)", "(1 -1 0)", null, "(1 1 0)", "(1 1 0)"], "mean_distance_from_Mo_to_its_6_nearest_Ta_Å": [2.734, 2.735, 2.735, 2.752, 2.769], "mean_distance_from_an_empty_site_of_Ta_to_its_neighbours_less_any_that_has_left_its_site_Å": [2.738, 2.744, 2.75, 2.766, 2.781]}, "barrier_eV": [1.272, 1.287, 1.293, 1.256, 1.199]}, "uniaxial_stress_along_[1 0 0]_unless_another_is_named": {"strain_%": [-1.0, 0.0, 1.0], "stress_GPa": [-1.66, 0.0, 1.61], "volume_change_per_unit_strain": 0.26, "lowest_form": {"direction": ["[1 0 0]", null, "[0 1 0]"], "mean_distance_from_Mo_to_its_8_nearest_Ta_Å": [2.764, 2.767, 2.769], "mean_distance_from_an_empty_site_of_Ta_to_its_neighbours_Å": [2.683, 2.688, 2.691]}, "saddle": {"mean_distance_from_Mo_to_its_6_nearest_Ta_Å": [2.733, 2.735, 2.738], "mean_distance_from_an_empty_site_of_Ta_to_its_neighbours_less_any_that_has_left_its_site_Å": [2.747, 2.75, 2.753]}, "barrier_eV": [1.3, 1.293, 1.289]}}, "run_times": ["PBEsol relaxation and search for lower states of the perfect supercell, in the DFT code (128 atoms): 106 s on 32 vCPUs (AMD EPYC).", "PBEsol relaxation and search for lower states, in the DFT code (127 atoms): 1,227 s on 32 vCPUs (Intel Xeon).", "PBEsol relaxations and searches for lower states under strain of the perfect supercell, in the DFT code, 6 runs (128 atoms): 295 to 1,106 s each on 32 vCPUs (AMD EPYC, Intel Xeon).", "PBEsol relaxations and searches for lower states under strain, in the DFT code, 3 runs (127 atoms): 1,255 to 3,973 s each on 32 vCPUs (AMD EPYC).", "PBEsol saddle search, in the DFT code (127 atoms): 1,581 s on 32 vCPUs (Intel Xeon).", "PBEsol saddle search and search for lower states, in the DFT code (127 atoms): 2,475 s on 32 vCPUs (Intel Xeon).", "PBEsol saddle searches and searches for lower states under strain, in the DFT code, 3 runs (127 atoms): 1,215 to 3,734 s each on 32 vCPUs (AMD EPYC, Intel Xeon).", "r²SCAN relaxation and search for lower states of the perfect supercell, in the DFT code (128 atoms): 153 s on 32 vCPUs (AMD EPYC).", "r²SCAN relaxation and search for lower states, in the DFT code (127 atoms): 2,012 s on 32 vCPUs (Intel Xeon).", "r²SCAN saddle search and search for lower states, in the DFT code (127 atoms): 827 s on 32 vCPUs (AMD EPYC).", "RPBE relaxation and search for lower states of the perfect supercell, in the DFT code (128 atoms): 99 s on 32 vCPUs (AMD EPYC).", "RPBE relaxation and search for lower states, in the DFT code (127 atoms): 1,770 s on 32 vCPUs (Intel Xeon).", "RPBE saddle search and search for lower states, in the DFT code (127 atoms): 565 s on 32 vCPUs (AMD EPYC)."]}